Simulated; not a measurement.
{"formula": "Sr2LaPaN4", "space_group": "P2/m", "property": "band gap", "method": {"name": "HSE06, without phonons or spin–orbit coupling, but for the values that name the coupling", "program": "dft", "known_error": "In our three tests on gaps that end in an empty f level, HSE06 without spin–orbit coupling lay 0 to 1.1 eV above the measured optical gap."}, "notes": ["The change that spin–orbit coupling makes to the gap is from HSE06 made self-consistent with it.", "The remaining notes are on the crystal's structure and ground state.", "Few compounds of Pa have been made, so a missing competing phase is likelier than usual."], "values": {"band_gap_eV": 1.7, "gap_type": "direct", "valence_top_at": "Γ", "conduction_bottom_at": "Γ", "least_direct_gap_eV": 1.7, "band_gap_with_spin_orbit_eV": 1.5, "least_direct_gap_with_spin_orbit_eV": 1.5}, "structure": {"cell": {"a": 6.389, "b": 3.69, "c": 6.394, "beta": 109.61}, "sites": [["Sr", "1a", 0, 0, 0], ["Sr", "1f", 0, 0.5, 0.5], ["La", "1e", 0.5, 0.5, 0], ["Pa", "1g", 0.5, 0, 0.5], ["N", "2m", 0.2955, 0, 0.7275], ["N", "2n", 0.2895, 0.5, 0.2798]], "relaxed_in": "r²SCAN", "starting_structure": "a calculated one from the Alexandria database"}, "ground_state": {"method": "r²SCAN", "program": "dft", "energy_above_hull_meV_per_atom": 23, "band_gap_eV": 0.99, "band_gap_with_spin_orbit_eV": 0.84, "magnetic_order": "none"}, "run_times": {"this_property": ["HSE06 single point with band energies, 2 runs (8 atoms): 29 s (45 k-points, bands at 1 k-point) and 65 s (120 k-points, bands at 4 k-points) on 16 vCPUs (Intel Xeon).", "HSE06+SOC single point with band energies (8 atoms, 45 k-points, bands at 1 k-point): 72 s on 16 vCPUs (AMD EPYC).", "Together these used 44 vCPU-minutes."]}}